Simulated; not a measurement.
{"formula": "V6PdPt", "space_group": "Pm-3", "property": "electric field gradients and quadrupole couplings", "method": {"name": "r²SCAN", "program": "our DFT code", "known_error": "In our tests on 74 crystals, none a known magnet or with a U, 83 quadrupole couplings lay typically 10% from the measured ones, but small ones can be far off, and in four salts with nearly degenerate d orbitals Fe's Mössbauer splittings were mostly 1.6 to 3 times too large."}, "notes": ["The gradients are for atoms at rest. Vzz is the tensor's principal value of largest size. A coupling is the size of eQVzz/h, for the isotope's tabulated quadrupole moment Q (Stone, IAEA, INDC(NDS)-0833, 2021).", "Spin–orbit coupling is left out, which can move the gradients at and beside Pt. In our tests it moved some heavy elements' by next to nothing, and Bi's in Bi₂Se₃ by over half.", "The gradient at Pd is what is left of large parts that cancel. In our repeats of gradients over 0.3 × 10²¹ V/m² that passed our other checks, our DFT code's and VASP's sizes differed by over a quarter at 3 of 36 sites of Pd and 12 of 55 of Pt.", "The remaining notes are on the crystal's structure and ground state.", "r²SCAN can give a metal moments that are too large, or that the real one lacks, and can choose the wrong order."], "caution": "Some of these results are doubtful; see the notes after them.", "structure": {"cell": {"a": 4.796}, "sites": [["V", "6f", 0.2507, 0, 0.5], ["Pd", "1a", 0, 0, 0], ["Pt", "1b", 0.5, 0.5, 0.5]], "relaxed_in": "r²SCAN", "starting_structure": "a calculated one from the Open Quantum Materials Database"}, "values": {"sites": {"V": {"Vzz_1e21_V_per_m2": 0.95, "asymmetry": 0.9, "isotope": "51V", "quadrupole_coupling_size_MHz": 1.19, "highest_NQR_line_MHz": 0.233}, "Pd": {"Vzz_1e21_V_per_m2": -0.24, "asymmetry": 0.22, "isotope": "105Pd", "quadrupole_coupling_size_MHz": 3.76, "highest_NQR_line_MHz": 1.12}, "Pt": {"Vzz_1e21_V_per_m2": null}}}, "ground_state": {"method": "r²SCAN", "program": "our DFT code", "energy_above_hull_meV_per_atom": 27, "magnetic_order": "antiferromagnetic"}, "notes_on_the_results": {"notes": ["In 10²¹ V/m², Vzz comes out as +0.77 (asymmetry 0.02) at Pt. That isn't given as a value, since this run lacks the harder PAW data that we use for that element.", "By Löwdin's projections, V's d orbitals hold 3.97 electrons, and dxy + dx²−y² − (dxz + dyz)/2 − dz² is −0.35, with z along the axis of Vzz. These counts move charge from anions to cations, so they compare only between sites with like neighbours, and to about 0.03 electron. A positive imbalance makes Vzz more positive, but uneven p orbitals, which aren't counted, often outweigh it.", "At Pd, a coarser mesh of k-points may change the gradient by up to a quarter, or by 0.04 × 10²¹ V/m² where it is small.", "The gradients are those of the magnetic state, whose order, uneven filling of the orbitals or slight distortion can give a site a gradient or an asymmetry that the structure's symmetry forbids. Where it makes a site's atoms differ, the largest is given. Vzz runs from −0.93 to +0.95 at V. An NQR line leaves out the hyperfine field of that order, which would split it.", "Where the asymmetry is near 1, Vzz's sign and axis say little."]}, "run_times": {"this_property": ["Our DFT code, r²SCAN single point with electric field gradients, 2 runs (8 atoms, spin-polarised): 4.6 min (1,694 k-points) and 7.6 min (3,456 k-points) on 16 vCPUs (AMD EPYC).", "Our DFT code, r²SCAN single point (8 atoms, 880 k-points, spin-polarised): 3.1 min on 16 vCPUs (AMD EPYC).", "Together these used 4.1 vCPU-hours."]}}